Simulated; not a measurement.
{"series": "ScCp3* → Sc(cyclo[CCHCHCHCH])Cp2* + H* (Cp is cyclopentadienyl, C5H5) on Al₃Sc(111)", "what_changes": "the layer that covers the face", "about": "These values are gathered from the members' own records, and the series may have further members that aren't given here. A pair of members is compared in the methods that have both. The methods disagree on it if two put it in opposite orders, each by more than any stated margin, and it's otherwise too close to tell if one is within that margin. Signs are counted likewise. A percentage is null where the mean size is within the margin. Agreement between methods doesn't show that they're right.", "quantities": [{"quantity": "the top above the free molecule, in eV", "methods_and_checks": ["Plane-wave PAW DFT. rev-vdW-DF2 made the structures and vibrations, from starts that learned potentials proposed, and r²SCAN+rVV10, optB88-vdW and RPBE are single points on those structures. optB88-vdW is close kin to rev-vdW-DF2, so their agreement shows little. RPBE has no dispersion, so it binds large fragments too weakly, to the slab and to each other. A star marks what is adsorbed. Energies are electronic, with no zero-point energy unless they say so. PET-MAD ran with D3 dispersion. A covered cell keeps its whole layer, and no barrier to getting through that is counted. Against 15 barriers of small molecules on Ru, Rh, Ir and NiAl, derived from measurements (three are those of functionals that match molecular beams, one of them RPBE), the mean absolute error was 0.41 eV (46% of the mean size) in rev-vdW-DF2, 0.50 (55%) in r²SCAN+rVV10, 0.35 (39%) in optB88-vdW and 0.16 (18%) in RPBE. On average rev-vdW-DF2 put the 7 from the gas 0.56 eV (77%) too low, the 5 splittings on the surface 0.29 eV (31%) too low and the 3 recombinations 0.28 eV (22%) too high. In rev-vdW-DF2, 29 differences between them of over 0.2 eV (0.87 on average) were 58% off, and 86% had the right sign. So rev-vdW-DF2 missed our pass mark (0.2 eV and 25%, with differences under 50% off and 85% right in sign). RPBE met it. Trends between faces are barely tested. No measured case had a halogen, a precursor or a large ligand, or was on Mo or a silicide. That check is of clean faces. Among spectators only two values were checked, water's binding among O on Ru and CO's barrier to burning among O on Rh (with 0.44 of a layer, against the measured 0.5), and the mean absolute error was 0.18 eV (20% of the mean size) in rev-vdW-DF2, 0.33 (37%) in r²SCAN+rVV10, 0.18 (21%) in optB88-vdW and 0.27 (30%) in RPBE. These are too few for a pass."], "members": [{"member": "none", "r²SCAN+rVV10": -0.38, "optB88-vdW": -0.49, "RPBE": 0.93}, {"member": "(Cp)*, 5 in the cell, or 2.5 a nm² (Cp is cyclopentadienyl, C5H5)", "note": "On the lowest proposed path DFT couldn't converge this step's saddle, so the barrier is only an estimate, which may be too high or too low. Its own record lists doubts.", "r²SCAN+rVV10": 0.01, "optB88-vdW": -0.32, "RPBE": 1.87}, {"member": "CH3CH(CH2)CH3*, 5 in the cell, or 2.5 a nm² (CH3CH(CH2)CH3 is isobutyl, C4H9)", "note": "Its own record lists doubts.", "rev-vdW-DF2": -1.05, "r²SCAN+rVV10": -0.98, "optB88-vdW": -1.31, "RPBE": 1.7}, {"member": "C2H5*, 7 in the cell, or 3.4 a nm²", "note": "Its own record lists doubts. ", "rev-vdW-DF2": 0.06, "r²SCAN+rVV10": 0.14, "optB88-vdW": -0.12, "RPBE": 2.13}, {"member": "CH3*, 14 in the cell, or 6.9 a nm²", "note": "Its own record lists doubts. ", "rev-vdW-DF2": 0.67, "r²SCAN+rVV10": 0.67, "optB88-vdW": 0.43, "RPBE": 2.7}, {"member": "H*, 14 in the cell, or 6.9 a nm²", "note": "On the lowest proposed path DFT couldn't converge this step's saddle, so the barrier is only an estimate, which may be too high or too low. Its own record lists doubts.", "rev-vdW-DF2": -0.37, "r²SCAN+rVV10": -0.23, "optB88-vdW": -0.5, "RPBE": 1.23}, {"member": "Sc*, 21 in the cell, or 10.3 a nm²", "note": "On the lowest proposed path DFT found no saddle, and its start relaxed straight to the products. Its own record lists doubts.", "rev-vdW-DF2": -3.67, "optB88-vdW": -3.63, "RPBE": -0.74}, {"member": "Al*, 31 in the cell, or 15.3 a nm²", "note": "Its own record lists doubts.", "rev-vdW-DF2": -0.17, "r²SCAN+rVV10": 0.05, "optB88-vdW": -0.3, "RPBE": 1.35}]}]}